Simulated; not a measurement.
{"formula": "Sc2CoSb", "space_group": "P2_1/m", "property": "plasma frequency and Fermi velocity", "method": {"name": "r²SCAN", "program": "The DFT code and BoltzTraP2 26.3.1", "known_error": "In our tests on 28 metals, its plasma frequencies missed the measured ones by 13% in the median and were mostly too high, most of all in the magnets Fe and FeSn, at 1.7 and 2.6 times the measured."}, "notes": ["BoltzTraP2 interpolated the bands from 3688 irreducible k-points. The sums over the Fermi surface are at 300 K, without spin–orbit coupling. The plasma frequency is Drude's, unscreened. All electrons are taken to have one mean free path λ, which isn't calculated. Correlations that make electrons heavier are left out.", "These are the figures of the magnetic order that is given, and can change much with that order.", "The remaining notes are on the crystal's structure and ground state.", "r²SCAN puts the magnetic metals Cr, Fe and Co too low in energy beside many of their compounds, so one that has been made can seem unstable, most of all where that element is among its competing phases.", "r²SCAN can give a metal moments that are too large, or that the real one lacks, and can choose the wrong order."], "caution": "Some of these results are doubtful; see the notes after them.", "values": {"plasma_frequency_eV": 0.33, "rms_fermi_velocity_1e5_m_per_s": 1.66, "resistivity_times_mean_free_path_1e-16_ohm_m2": 853, "lowest_plasma_frequency_eV": 0.25, "highest_plasma_frequency_eV": 0.45, "resistivity_times_mean_free_path_along_best_axis_1e-16_ohm_m2": 519, "resistivity_times_mean_free_path_along_worst_axis_1e-16_ohm_m2": null}, "structure": {"cell": {"a": 5.708, "b": 4.152, "c": 7.308, "beta": 113.47}, "sites": [["Sc", "2e", 0.1588, 0.25, 0.404], ["Sc", "2e", 0.771, 0.25, 0.9447], ["Co", "2e", 0.1471, 0.25, 0.7986], ["Sb", "2e", 0.5997, 0.25, 0.2782]], "relaxed_in": "r²SCAN", "starting_structure": "a calculated one from the Alexandria database"}, "ground_state": {"method": "r²SCAN", "program": "dft", "energy_above_hull_meV_per_atom": 117, "magnetic_order": "antiferromagnetic"}, "notes_on_the_results": {"notes": ["The plasma frequency is 0.45 eV along [101] and 0.25 across that direction, with a root mean square of 0.33. On their own k-mesh, these sums have 0.030 states per eV and atom at the Fermi level.", "The resistivity times λ is 519 × 10⁻¹⁶ Ω m² along [101], 1200 along b and 1300 at 14° from [10−1], with a harmonic mean of 853. A product of over 999 isn't given as a value, since it is only rough, and the k-mesh's noise can make it far too low.", "In this method it has few carriers, whose number rests on a slight overlap of the bands, so these figures are only rough.", "The remaining notes are on the crystal's structure and ground state.", "A non-collinear magnetic order, of which none was calculated, is likely to be lower.", "The ground state's bands, in r²SCAN, touch or overlap only slightly, and that functional can close a real gap."]}, "run_times": {"this_property": ["r²SCAN single point with band energies, 17 runs (16 atoms, 288 k-points, spin-polarised): from 41 s (bands at 189 k-points) to 3.4 min (bands at 526 k-points) on 16 vCPUs, summing to 37 min.", "BoltzTraP2, band interpolation and Boltzmann transport, 4 runs (16 atoms, 14 bands): from 3 s (77 irreducible k-points) to 8 s (1,298 irreducible k-points) on 4 vCPUs (AMD EPYC), summing to 18 s.", "BoltzTraP2, band interpolation and Boltzmann transport (16 atoms, 14 bands, 3,688 irreducible k-points): 36 s on 32 vCPUs (Intel Xeon).", "Together these used 10 vCPU-hours."]}}